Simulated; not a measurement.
{"formula": "Mo2Rh3Ir3", "space_group": "Amm2", "property": "relaxed structure and formation energy", "method": {"name": "r²SCAN", "program": "dft", "known_error": "On alloys and other crystals with few anions or none in our tests, it missed measured formation enthalpies by 0.05 eV per atom and volumes by 1.5% on average. Its competing phases and elements may have used any of our builds. Put on one zero, their energies agreed within 0.13 meV per atom in nine of ten, but about one magnetic run in fifty ended in another state."}, "notes": ["A learned potential took the relaxation's first steps, and DFT finished it. No distortion of lower symmetry was looked for, except any that an order of spins or orbitals brings, so the crystal may be unstable against one.", "The values with spin–orbit coupling rest on a further run, with no atom moved. All the others leave it out.", "The hull is built from a list of measured and predicted phases of these elements, in the same method. Most of those were relaxed by a learned potential and then loosely by DFT, which in a few left the potential's cell as it was.", "In our tests the cohesive energies of 22 transition metals missed by 0.4 eV per atom on average, and a compound carries its elements' errors in proportion.", "The states at the Fermi level are averaged over about 0.1 eV.", "A label such as Mo1 counts that element's sites, in the structure's order.", "The formation energy is relative to bcc Mo, fcc Rh and fcc Ir.", "Our list of phases has no other structure of this formula, so none was compared."], "values": {"formation_energy_eV_per_atom": -0.324, "energy_above_hull_meV_per_atom": 0, "cohesive_energy_eV_per_atom": 6.44, "band_gap_eV": 0.0, "states_at_fermi_level_per_eV_per_atom": 0.67, "unenhanced_sommerfeld_coefficient_mJ_per_K2_per_mol_of_atoms": 1.59, "density_g_per_cm3": 15.76, "volume_Å3_per_atom": 14.19, "magnetic_order": "none", "formation_energy_with_spin_orbit_eV_per_atom": -0.323, "band_gap_with_spin_orbit_eV": 0.0, "states_at_fermi_level_with_spin_orbit_per_eV_per_atom": 0.67, "dimensions_of_bonding": 3, "is_polar": true, "nearest_neighbours_Å": {"Ir–Ir": 2.69, "Mo–Rh": 2.69}, "neighbours": {"Mo1": "6 Rh (4 at 2.69 and 2 at 2.74 Å) and 6 Ir (2 at 2.71, 2 at 2.73 and 2 at 2.75 Å) [anticuboctahedron]", "Mo2": "6 Rh (2 at 2.69, 2 at 2.73 and 2 at 2.75 Å) and 6 Ir (4 at 2.70 and 2 at 2.74 Å) [anticuboctahedron]", "Rh1": "4 Mo (2 at 2.69 and 2 at 2.74 Å), 4 Rh at 2.70 Å and 4 Ir at 2.74 Å [anticuboctahedron]", "Rh2": "4 Mo (2 at 2.69, 1 at 2.73 and 1 at 2.75 Å), 4 Ir (2 at 2.70 and 2 at 2.74 Å) and 4 Rh (2 at 2.70 and 2 at 2.74 Å) [anticuboctahedron]", "Ir1": "4 Ir at 2.69 Å, 4 Mo (2 at 2.71 and 2 at 2.74 Å) and 4 Rh at 2.74 Å [anticuboctahedron]", "Ir2": "4 Ir (2 at 2.69, 1 at 2.73 and 1 at 2.75 Å), 4 Rh (2 at 2.70 and 2 at 2.74 Å) and 4 Mo (2 at 2.70, 1 at 2.73 and 1 at 2.75 Å) [anticuboctahedron]"}, "shortest_distances_of_other_pairs_Å": {"Mo–Mo": 3.84}, "lowest_mixture_of_other_formulas": [{"formula": "MoRhIr2", "space_group": "Ama2", "share_of_atoms": 0.5, "formation_energy_eV_per_atom": -0.337, "structure_is_from": "OQMD"}, {"formula": "MoRh2Ir", "space_group": "Ama2", "share_of_atoms": 0.5, "formation_energy_eV_per_atom": -0.305, "structure_is_from": "OQMD"}], "energy_above_that_mixture_meV_per_atom": -3}, "structure": {"cell": {"a": 4.365, "b": 5.48, "c": 9.491}, "sites": [["Mo", "2a", 0, 0, 0], ["Mo", "2b", 0.5, 0, 0.3331], ["Rh", "2a", 0, 0, 0.4987], ["Rh", "4e", 0.5, 0.2497, 0.0818], ["Ir", "2b", 0.5, 0, 0.8314], ["Ir", "4d", 0, 0.249, 0.7485]], "relaxed_in": "r²SCAN", "before_relaxation": {"source": "a calculated one from the Open Quantum Materials Database", "space_group": "Amm2", "cell": {"a": 4.397, "b": 5.518, "c": 9.558}, "sites": [["Mo", "2a", 0, 0, 0], ["Mo", "2b", 0.5, 0, 0.3333], ["Rh", "2a", 0, 0, 0.4999], ["Rh", "4e", 0.5, 0.25, 0.0832], ["Ir", "2b", 0.5, 0, 0.833], ["Ir", "4d", 0, 0.2497, 0.7498]]}}, "notes_on_the_results": {"notes": ["The relaxed crystal is itself among the listed phases, one from OQMD.", "No lower state came from starting with parallel or opposed spins."]}, "run_times": {"relaxation_and_ground_state": ["The learned potential PET-MAD, first guess at the structure, which DFT may not use (8 atoms): 12 s on 4 vCPUs (AMD EPYC).", "r²SCAN single point, 9 runs (8 atoms): from 13 s (300 k-points, light settings) to 40 s (864 k-points) on 4 vCPUs (AMD EPYC), summing to 3.6 min.", "r²SCAN single point, 3 runs (16 atoms, spin-polarised, light settings): from 19 s (150 k-points) to 30 s (168 k-points) on 16 vCPUs (AMD EPYC), summing to 69 s.", "r²SCAN relaxation, 2 runs (8 atoms): 12 s (336 k-points, 5 steps) and 17 s (864 k-points, 4 steps) on 16 vCPUs (AMD EPYC).", "r²SCAN single point with band energies (8 atoms, 441 k-points, bands at 317 k-points): 18 s on 16 vCPUs (AMD EPYC).", "r²SCAN single point with density of states (8 atoms, 189 k-points, 1,512-point k-mesh for the density of states): 36 s on 4 vCPUs (AMD EPYC).", "r²SCAN+SOC single point with density of states (8 atoms, 189 k-points, 1,512-point k-mesh for the density of states): 40 s on 16 vCPUs (AMD EPYC).", "Together these used 59 vCPU-minutes."]}}